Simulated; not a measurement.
{"formula": "Ba4Nb2TeO12", "space_group": "R3m", "property": "dielectric response", "method": {"name": "r²SCAN perturbation theory, at 0 K", "program": "dft", "known_error": "In our tests against measurements, in r²SCAN, electronic permittivities under 5, in transition metals' compounds, were typically 10% off (4 crystals), and static ones from 20 to 40 were 16% off (20, mostly measured at room temperature)."}, "notes": ["The indices and the reflectance, at normal incidence, hold well below the gap and above the vibrations, and the polarisability is by Clausius and Mossotti's relation. A single permittivity is a mean over directions, and the single index and the reflectance follow from the mean electronic permittivity. The principal indices are listed lowest first, and the birefringence is their spread.", "Tensors have x along a and y in the plane of a and b, and a Born tensor is that of the atom at its site's listed position, with a row for each direction of the field. An element's sites are numbered in the structure's order.", "The listed frequencies are harmonic, at Γ and transverse, with each degenerate set given once. Stability away from Γ wasn't calculated.", "The static permittivity is for a cell that keeps its shape, so it leaves out any part from a piezoelectric strain.", "The values leave out spin–orbit coupling.", "The remaining notes are on the crystal's structure and ground state.", "In a wide-gap oxide of Ti, V, Nb, Ta, Mo or W, the gap in r²SCAN is typically 0 to 15% below the measured edge of absorption, by our tests."], "caution": "Some of these results are doubtful; see the notes after them.", "structure": {"cell": {"a": 5.793, "c": 28.393}, "sites": [["Ba", "3a", 0, 0, 0], ["Ba", "3a", 0, 0, 0.1478], ["Ba", "3a", 0, 0, 0.4228], ["Ba", "3a", 0, 0, 0.576], ["Nb", "3a", 0, 0, 0.2854], ["Nb", "3a", 0, 0, 0.8642], ["Te", "3a", 0, 0, 0.7063], ["O", "9b", 0.161, 0.839, 0.7402], ["O", "9b", 0.1695, 0.8305, 0.5023], ["O", "9b", 0.1711, 0.8289, 0.9172], ["O", "9b", 0.1721, 0.8279, 0.3299]], "relaxed_in": "r²SCAN", "starting_structure": "a guess, made by putting other elements into another crystal's structure, and relaxing or resizing it with learned potentials"}, "values": {"static_permittivity": 29.0, "electronic_permittivity": 4.33, "ionic_permittivity": 24.7, "refractive_index": 2.08, "principal_refractive_indices": [2.002, 2.121, 2.121], "birefringence": 0.118, "reflectance_below_the_gap": 0.123, "electronic_polarisability_Å3_per_formula_unit": 34.6, "static_permittivity_tensor": [[35.2, 0, 0], [0, 35.2, 0], [0, 0, 16.6]], "electronic_permittivity_tensor": [[4.5, 0, 0], [0, 4.5, 0], [0, 0, 4.01]], "born_charges_e": [{"site": "Ba1", "mean": 2.65, "tensor": [[2.89, 0, 0], [0, 2.89, 0], [0, 0, 2.16]]}, {"site": "Ba2", "mean": 3.02, "tensor": [[2.82, 0, 0], [0, 2.82, 0], [0, 0, 3.42]]}, {"site": "Ba3", "mean": 3.03, "tensor": [[2.94, 0, 0], [0, 2.94, 0], [0, 0, 3.19]]}, {"site": "Ba4", "mean": 2.74, "tensor": [[2.91, 0, 0], [0, 2.91, 0], [0, 0, 2.4]]}, {"site": "Nb1", "mean": 6.7, "tensor": [[7.38, 0, 0], [0, 7.38, 0], [0, 0, 5.35]]}, {"site": "Nb2", "mean": 5.61, "tensor": [[6.26, 0, 0], [0, 6.26, 0], [0, 0, 4.31]]}, {"site": "Te", "mean": 5.58, "tensor": [[5.78, 0, 0], [0, 5.78, 0], [0, 0, 5.18]]}, {"site": "O1", "mean": -2.13, "tensor": [[-2.24, 0.19, -0.24], [0.19, -2.02, 0.14], [-0.47, 0.27, -2.13]]}, {"site": "O2", "mean": -2.33, "tensor": [[-2.96, 0.76, -0.57], [0.76, -2.08, 0.33], [-0.58, 0.34, -1.96]]}, {"site": "O3", "mean": -2.68, "tensor": [[-3.49, 1.02, -1.38], [1.02, -2.31, 0.79], [-1.06, 0.61, -2.23]]}, {"site": "O4", "mean": -2.63, "tensor": [[-3.23, 0.79, -1.18], [0.79, -2.32, 0.68], [-0.98, 0.57, -2.35]]}], "infrared_active_frequencies_cm-1": [80, 90, 95, 108, 111, 120, 130, 133, 147, 153, 173, 183, 213, 234, 255, 294, 310, 337, 340, 382, 399, 408, 420, 454, 493, 569, 585, 664, 706, 738, 779, 861], "permittivity_that_each_adds": [4.69, 0.85, 0.01, 2.36, 0.88, 0.0, 0.22, 1.84, 3.37, 0.22, 0.09, 0.01, 4.61, 2.51, 0.07, 0.38, 0.08, 1.09, 0.02, 0.0, 0.02, 0.01, 0.0, 0.0, 0.08, 0.53, 0.35, 0.13, 0.21, 0.01, 0.02, 0.0], "other_optical_frequencies_cm-1": [85, 148, 233, 299], "highest_polar_longitudinal_frequency_cm-1": 863}, "ground_state": {"method": "r²SCAN", "program": "dft", "energy_above_hull_meV_per_atom": 1, "magnetic_order": "none"}, "notes_on_the_results": {"notes": ["The k-mesh may be coarse for the vibrations. It wasn't refined further, since a small error in their forces would change the static permittivity by under 4%.", "Of the 24.7 that the ions add to the mean permittivity, 4.69 comes from the vibration at 80 cm⁻¹ (kinetic energy 83% Ba), 4.61 from that at 213 cm⁻¹ (55% O and 35% Nb) and 3.37 from that at 147 cm⁻¹ (55% Ba, 25% O and 15% Nb). The polar vibrations' mean frequency, weighted by what each adds and taken over inverse squares, is 126 cm⁻¹.", "The lowest optical vibration's kinetic energy is 83% Ba, and the highest one's 95% O."]}, "run_times": {"this_property": ["r²SCAN DFPT Γ-point phonons, permittivity and Born charges with their ground state (19 atoms, 32 k-points, further k-points of its own for the field's response): 43 s on 16 vCPUs (AMD EPYC)."]}}